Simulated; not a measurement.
{"formula": "Tl2ZrS3", "space_group": "P2_1/m", "property": "effective masses", "method": {"name": "r²SCAN+rVV10 without spin–orbit coupling or phonons, as the bare bands' conductivity masses, averaged over each edge's carriers at 300 K", "program": "The DFT code and BoltzTraP2 26.3.1", "known_error": "In our tests against HSE06 with spin–orbit coupling, r²SCAN's mean masses were 8% off for the electrons of 12 semiconductors and 13% off for the holes of nine, which were mostly too light."}, "notes": ["A carrier's mass is the harmonic mean over directions.", "The distance to the next band is the least at one k-point, among the states within 0.1 eV of the edge.", "Spin–orbit coupling on its heavy atoms can change the masses markedly.", "Coordinates of k are in the reciprocal axes of the conventional cell.", "The remaining notes are on the crystal's structure and ground state.", "Without spin–orbit coupling, a narrow gap in r²SCAN+rVV10 of a compound of Sb, Te, Hg or Tl can be too wide as well as too narrow."], "structure": {"cell": {"a": 7.897, "b": 3.77, "c": 10.273, "beta": 97.35}, "sites": [["Tl", "2e", 0.0628, 0.25, 0.1609], ["Tl", "2e", 0.7508, 0.25, 0.5032], ["Zr", "2e", 0.4118, 0.25, 0.8353], ["S", "2e", 0.1358, 0.25, 0.6916], ["S", "2e", 0.456, 0.25, 0.2873], ["S", "2e", 0.6896, 0.25, 0.0154]], "relaxed_in": "r²SCAN+rVV10", "starting_structure": "a measured one from the Crystallography Open Database"}, "values": {"electron_mass_mₑ": 1.2, "electron_masses_by_direction_mₑ": {"along b": 0.48, "at 10° from [10−1]": 2.5, "at 25° from [101]": 29}, "electron_density_of_states_mass_mₑ": 2.8, "effective_density_of_conduction_states_at_300_K_per_cm3": 1.2e+20, "conduction_bottom_at": "near k = (0.29, 0, 0.36)", "distance_to_the_next_conduction_band_eV": 0.17, "hole_mass_mₑ": 0.41, "hole_masses_by_direction_mₑ": {"at 22° from a": 0.18, "along b": 1.0, "at 11° from [101]": 1.2}, "hole_density_of_states_mass_mₑ": 0.61, "effective_density_of_valence_states_at_300_K_per_cm3": 1.2e+19, "valence_top_at": "zone-boundary point k = (0.5, 0, −0.5)", "distance_to_the_next_valence_band_eV": 0.43}, "ground_state": {"method": "r²SCAN+rVV10", "program": "dft", "energy_above_hull_meV_per_atom": 0, "magnetic_order": "none"}, "notes_on_the_results": {"notes": ["The conduction band comes within 0.02 eV of its bottom at the zone-boundary point k = (0.5, 0, −0.5) too."]}, "run_times": {"this_property": ["r²SCAN+rVV10 single point with band energies, 6 runs (12 atoms, 30 k-points): from 8 s (bands at 52 k-points) to 20 s (bands at 253 k-points) on 16 vCPUs (AMD EPYC), summing to 95 s.", "r²SCAN+rVV10 single point with band energies (12 atoms, 30 k-points, bands at 1 k-point): 11 s on 4 vCPUs (AMD EPYC).", "BoltzTraP2, band interpolation and Boltzmann transport (12 atoms, 3 bands, 763 irreducible k-points): 27 s on 4 vCPUs (AMD EPYC).", "Together these used 28 vCPU-minutes."]}}